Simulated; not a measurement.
{"formula": "MnSi", "space_group": "P2_13", "property": "pair of antisites", "of": {"defect": "Mn and Si on each other's sites", "charge": 0}, "method": {"name": "r²SCAN supercell, relaxed in a fixed cell", "program": "dft", "known_error": "It wasn't checked against measurement; in seven tests a larger cell changed it by up to 0.34 eV, and may change it by more where the two atoms aren't neighbours or leave their sites."}, "notes": ["Two nearby atoms of unlike elements, from among Mn and Si, were exchanged in a ferromagnetic supercell of 72 atoms that repeats every 10.2 Å, and all atoms were relaxed in the fixed cell.", "The remaining notes are on the crystal's structure and ground state.", "r²SCAN can give a metal moments that are too large, or that the real one lacks, and can choose the wrong order."], "values": {"energy_to_exchange_two_nearby_atoms_eV": 2.85}, "structure": {"cell": {"a": 4.556}, "sites": [["Mn", "4a", 0.1109, 0.1109, 0.1109], ["Si", "4a", 0.4047, 0.4047, 0.4047]], "relaxed_in": "r²SCAN", "starting_structure": "a measured one from the Crystallography Open Database"}, "ground_state": {"method": "r²SCAN", "program": "dft", "energy_above_hull_meV_per_atom": 0, "magnetic_order": "ferromagnetic"}, "notes_on_the_results": {"notes": ["The cheapest pair is Mn–Si (2.40 Å), whose exchange takes 2.85 eV.", "The mean distance to the atoms that were nearest to each site goes from 2.44 to 2.54 Å with Si on Mn's site and from 2.44 to 2.56 Å with Mn on Si's site.", "The exchanged atoms' moments: Mn +3.3 μB, against +2.2 on its own site. Each is counted in a sphere whose size follows the atom's shortest bond, so part of a change can come from that. It changes the crystal's net moment by +0.30 μB.", "A learned potential (PET-OMat) gave DFT its first guesses, and found no other low minimum by pushing the atoms around this pair, leaving aside any in which it goes back. Also relaxed: Mn–Si (2.32 Å), 0.03 eV higher; Mn–Si (2.53 Å), 0.66 eV higher."]}, "run_times": {"this_property": ["The learned potential PET-OMat, relaxations of a supercell with an antisite pair (72 atoms, 3 defect positions): 29 s on 16 vCPUs (AMD EPYC).", "r²SCAN relaxation in a fixed cell, with its SCF unconverged (72 atoms, 3×3×3 k-mesh, spin-polarised, 2 steps): 44 min on 16 vCPUs (AMD EPYC).", "r²SCAN relaxation in a fixed cell (72 atoms, 3×3×3 k-mesh, spin-polarised, 9 steps): 3.1 h on 32 vCPUs (AMD EPYC).", "r²SCAN relaxation in a fixed cell, 3 runs (72 atoms, 3×3×3 k-mesh, spin-polarised): from 17 min (4 steps) to 38 min (5 steps) on 16 vCPUs (AMD EPYC), summing to 85 min.", "r²SCAN single point, 4 runs (spin-polarised): from 19 s (8 atoms, 243 k-points) to 7.9 min (72 atoms, 3×3×3 k-mesh) on 16 vCPUs (AMD EPYC), summing to 23 min.", "r²SCAN single point (8 atoms, 1,458 k-points, spin-polarised): 32 s on 4 vCPUs (AMD EPYC).", "r²SCAN single point, 2 runs (72 atoms, 162 k-points, spin-polarised): 26 to 32 min each on 32 vCPUs (AMD EPYC).", "Together these used 170 vCPU-hours.", "Its runs, timed or not, include those on the perfect crystal."]}}